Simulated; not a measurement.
{"formula": "MgTa2O6", "space_group": "Pbcn", "property": "point defect", "of": {"defect": "O vacancy", "site": ["O", "8d", 0.0793, 0.1155, 0.5902]}, "method": {"name": "DD-RSH-CAM supercell at one k-point, with the atoms held where r²SCAN left them after a search in PBEsol, and corrected for its size", "program": "VASP 6.6.1, with our DFT code for the band gap and the permittivities, and pydefect 0.10.1 for the correction", "known_error": "Seven anion vacancies' levels were 0.2 eV from measured ones on average."}, "notes": ["Charges from +2 to −2 were calculated, in a supercell of 144 atoms whose images lie 11.4 Å apart. There, at one mean-value k-point, away from Γ, VASP relaxed twelve defect structures with PBEsol, and then, with r²SCAN, the best at each charge that the defect held. A relaxation stops, often at its first step in the second functional, once it is predicted to gain under 4 meV more in the first or 8 meV in the second, and that gain is counted. One that runs out of steps may have up to 50 meV left. The size correction (after Kumagai and Oba) uses a static permittivity of 12 to 24 by axis. Of three sites it is on the one that is lowest at a charge of +2, by 0.53 and 0.82 eV in PBEsol. Its other charges were started only there, and on another site its levels may differ.", "The remaining notes are on the crystal's structure and ground state.", "In a wide-gap oxide of Ti, V, Nb, Ta, Mo or W, the gap in r²SCAN is typically 0 to 15% below the measured edge of absorption, by our tests."], "caution": "Some of these results are doubtful; see the notes after them.", "structure": {"cell": {"a": 14.19, "b": 5.713, "c": 5.038}, "sites": [["Mg", "4c", 0, 0.1606, 0.25], ["Ta", "8d", 0.1598, 0.3215, 0.7424], ["O", "8d", 0.0793, 0.1155, 0.5902], ["O", "8d", 0.0962, 0.3952, 0.0712], ["O", "8d", 0.2442, 0.3745, 0.4176]], "relaxed_in": "r²SCAN", "starting_structure": "a guess, made by putting other elements into another crystal's structure, and relaxing or resizing it with learned potentials"}, "values": {"stable_charges": null, "transition_levels": null}, "ground_state": {"method": "r²SCAN", "program": "our DFT code", "energy_above_hull_meV_per_atom": 0, "magnetic_order": "none"}, "notes_on_the_results": {"notes": ["VASP then ran DD-RSH-CAM on five of the defect's structures and on the perfect cell, with the atoms held. Those are the states that were stable in r²SCAN or might become so, and the hybrid hasn't tested any other charge. The valence-band top is the perfect cell's highest level, moved by r²SCAN's step from its k-point to the true top, and the gap of 7.1 eV is DD-RSH-CAM's by our DFT code. These values leave out spin–orbit coupling, which narrows the ground state's gap by 0.03 eV. DD-RSH-CAM's share of exact exchange falls from 100% at short range to 24% at long range, which is the inverse of the crystal's electronic permittivity, and is half way between at 0.3 Å. Where a band edge is made of d levels whose shell isn't full, DD-RSH-CAM's gap can be far too wide: by 1 to 3 eV in the monoxides from MnO to NiO (Liu et al., 2020, J. Phys.: Condens. Matter 32, 015502). In our tests it is 0.7 eV too wide in TiO₂, whose shell is empty, and in LiCoO₂, whose cobalt has no moment, it is 6.5 eV where HSE06 gives 4.2.", "Its levels in DD-RSH-CAM aren't settled, since not every run finished soundly.", "Counting from the valence-band top, the study from r²SCAN's energies, in HSE06's gap of 5.8 eV, has (+2/+1) at 3.95 eV; (+1/0) at 4.42 eV; (0/−1) at 5.28 eV. That puts (+2/+1) 1.81 eV, (+1/0) 1.34 eV and (0/−1) 0.48 eV below HSE06's conduction-band bottom.", "These further numbers aren't settled. By DD-RSH-CAM's own states, at +2, +1, 0 and −1, (+2/+1) lies 2.21 eV below the conduction-band bottom, (+1/0) lies 1.81 eV below the conduction-band bottom and (0/−1) lies 0.83 eV below the conduction-band bottom."]}, "run_times": {"this_property": ["Our DFT code, r²SCAN DFPT permittivity and Born charges with their ground state (36 atoms, 24 k-points, further k-points of its own for the field's response): 24 s on 16 vCPUs (AMD EPYC).", "Our DFT code, RPA@r²SCAN dielectric matrix at one q-point with its ground state (36 atoms, 2 k-points, 1,704 empty bands, 150 eV screening cutoff): 2.1 min on 16 vCPUs (Intel Xeon).", "Our DFT code, DD-RSH-CAM single point (36 atoms, 18 k-points): 5.5 min on 16 vCPUs (Intel Xeon).", "Our DFT code, DD-RSH-CAM's screened stand-in single point with band energies (36 atoms, 18 k-points, bands at 2 k-points): 3.7 min on 16 vCPUs (Intel Xeon).", "Our DFT code, r²SCAN single point (36 atoms, 24 k-points): 12 s on 4 vCPUs (Intel Xeon).", "Our DFT code, HSE06 single point with band energies (36 atoms, 18 k-points, bands at 2 k-points): 74 s on 16 vCPUs (AMD EPYC).", "Our DFT code, r²SCAN single point with band energies (36 atoms, 50 k-points, bands at 4 k-points): 5 s on 16 vCPUs (AMD EPYC).", "Our DFT code, r²SCAN DFPT Γ-point phonons, permittivity and Born charges with their ground state (36 atoms, 24 k-points, further k-points of its own for the field's response): 77 s on 16 vCPUs (AMD EPYC).", "pydefect, finite-size charge corrections, 17 runs: 1 to 2 s each on 4 vCPUs, summing to 32 s.", "Its runs, timed or not, include those on the perfect crystal, and the semilocal search for the defect's structures."]}}